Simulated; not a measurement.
{"formula": "Rb3Au3Sb2", "space_group": "R-3m", "property": "infrared spectrum", "method": {"name": "r²SCAN+rVV10, from the harmonic vibrations at Γ and the Born charges, with the response to a field in r²SCAN", "program": "dft", "known_error": "In our tests of r²SCAN on 200 measured infrared and Raman lines of 41 crystals, half of the frequencies were within 1.6% and nine in ten within 7%, soft ones worst, but no intensity was compared with a measurement."}, "notes": ["Only a few kinds of bond are examined in naming a mode's motion, so it may also stretch others.", "The lines are at their harmonic, transverse frequencies. Stability away from Γ wasn't calculated. Intensities are areas, averaged over directions and for a mole of the formula as it's written. A relative one has the largest as 100, and is null where symmetry forbids the line. Brackets give the direction of the field that is absorbed. Only the main shares of the kinetic energy are given.", "The values leave out spin–orbit coupling.", "The remaining notes are on the crystal's structure and ground state.", "The gap in r²SCAN+rVV10 is typically 20 to 30% too narrow, by our tests."], "values": {"infrared_active_lines": 9, "strongest_line_cm-1": 156, "its_intensity_km_per_mol": 165, "total_intensity_km_per_mol": 430, "highest_polar_longitudinal_frequency_cm-1": 195, "lines": [{"frequency_cm-1": 30, "symmetry": "Eu (⊥ c)", "relative_intensity": 5, "raman_active": false, "kinetic_energy": "Au 98%"}, {"frequency_cm-1": 31, "symmetry": "A2u (∥ c)", "relative_intensity": 6, "raman_active": false, "kinetic_energy": "Au 79%, Sb 19%"}, {"frequency_cm-1": 38, "symmetry": "A2u (∥ c)", "relative_intensity": 24, "raman_active": false, "kinetic_energy": "Rb 92%"}, {"frequency_cm-1": 50, "symmetry": "A1u", "relative_intensity": null, "raman_active": false, "kinetic_energy": "Au 100%"}, {"frequency_cm-1": 54, "symmetry": "Eu (⊥ c)", "relative_intensity": 27, "raman_active": false, "kinetic_energy": "Rb 65%, Au 33%"}, {"frequency_cm-1": 61, "symmetry": "Eu (⊥ c)", "relative_intensity": 5, "raman_active": false, "kinetic_energy": "Au 49%, Sb 27%, Rb 24%"}, {"frequency_cm-1": 70, "symmetry": "Eg", "relative_intensity": null, "raman_active": true, "kinetic_energy": "Rb 89%"}, {"frequency_cm-1": 75, "symmetry": "A2u (∥ c)", "relative_intensity": 24, "raman_active": false, "kinetic_energy": "Rb 82%"}, {"frequency_cm-1": 86, "symmetry": "Eu (⊥ c)", "relative_intensity": 24, "raman_active": false, "kinetic_energy": "Rb 85%"}, {"frequency_cm-1": 99, "symmetry": "A1g", "relative_intensity": null, "raman_active": true, "kinetic_energy": "Rb 97%"}, {"frequency_cm-1": 121, "symmetry": "Eg", "relative_intensity": null, "raman_active": true, "kinetic_energy": "Sb 89%"}, {"frequency_cm-1": 156, "symmetry": "Eu (⊥ c)", "relative_intensity": 100, "raman_active": false, "kinetic_energy": "Au 51%, Sb 48%", "motion": "stretches Au–Sb"}, {"frequency_cm-1": 165, "symmetry": "A1g", "relative_intensity": null, "raman_active": true, "kinetic_energy": "Sb 97%", "motion": "stretches Au–Sb"}, {"frequency_cm-1": 188, "symmetry": "A2u (∥ c)", "relative_intensity": 48, "raman_active": false, "kinetic_energy": "Sb 50%, Au 49%", "motion": "stretches Au–Sb"}]}, "structure": {"cell": {"a": 6.406, "c": 21.78}, "sites": [["Rb", "3a", 0, 0, 0], ["Rb", "6c", 0, 0, 0.4198], ["Au", "9d", 0.5, 0, 0.5], ["Sb", "6c", 0, 0, 0.255]], "relaxed_in": "r²SCAN+rVV10", "starting_structure": "a measured one from the Crystallography Open Database"}, "ground_state": {"method": "r²SCAN+rVV10", "program": "dft", "energy_above_hull_meV_per_atom": 0, "magnetic_order": "none"}, "notes_on_the_results": {"notes": ["By symmetry, the optical modes are 2A1g + 2Eg, seen in Raman spectra alone; 4A2u + 5Eu, seen in infrared spectra alone; and A1u, seen in neither.", "The Born charges, as means over directions and each element's atoms, are 1.22 for Rb, 0.13 for Au and −2.02 for Sb. A line's dipole needn't follow from the mean Born charges, since their principal values run from 1.09 to 1.69 for Rb and from −0.74 to 1.71 for Au."]}, "run_times": {"this_property": ["r²SCAN+rVV10 finite-difference Γ-point phonons with their ground state (8 atoms, 108 k-points): 31 s on 16 vCPUs (AMD EPYC).", "r²SCAN DFPT permittivity and Born charges with their ground state (8 atoms, 108 k-points, 256-point k-mesh for the density and further k-points of its own for the field's response): 46 s on 16 vCPUs (AMD EPYC).", "Together these used 21 vCPU-minutes."]}}